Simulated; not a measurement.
{"material": "amorphous Sr₀.₈Ge₀.₂O₁.₂ on 4H-SiC", "family": "amorphous insulators on GaN and silicon carbide", "design": {"channel": "4H-SiC", "host": "Sr", "guest": "Ge", "share": 0.2, "nitrogen": 0}, "what": "band alignment of amorphous Sr₀.₈Ge₀.₂O₁.₂ on 4H-SiC(0001)", "method": "The line-up is the mean of 10 stacks in r²SCAN, and the insulator's edges are the median of 6 vibrating cells in dielectric-dependent PBE0. All were quenched with the learned potential PET-MAD. The channel's edges are HSE06's, with spin–orbit coupling. The code is our DFT code, but for the channel's lattice and spin–orbit shift and the permittivity, which are VASP's. The interfaces are abrupt, with no interlayer. A stack has a gap if r²SCAN gives it over 0.3 eV at its one k-point. The others are averaged in, and the barriers are unsound if they are the majority. VASP is version 6.6.1, in our patched build r9 for the channel, and our patched build r10 for the permittivity. Stacks and cells of the glass are tested by their structures, with limits of our own, and those that fail are left out of the means. A stack fails if no chain of bonds leads through its insulator, if it holds a molecule of N₂, or if it partly crystallised. A cell of the glass fails for either of the last two reasons, and also counts as partly crystallised if neighbouring cations' bond-order vectors q₆ overlap by over 0.5 on average. One with a bond between two anions is also run in r²SCAN on 2×2×2 k-points, and fails unless it has a gap of at least 0.5 eV there. Any that fail several tests are counted under only one. The method's own check against measurements was made without these tests. PET-MAD gives forces in two ways, as the gradient of its energy and by a quicker direct prediction, which needn't agree with it. The glass alone was quenched with the gradient. The stacks, and the glasses in the method's own check against measurements, were quenched with the direct forces. On average, the middles of the stacks' films are 84% as dense as the glass. In 6 of the 10 stacks that count, a cation is bonded to only a few of the film's anions, all on one side, and so may be reduced. The optical permittivity is from r²SCAN in VASP.", "check_against_measurements": {"summary": "Barriers for holes were compared with 18 photoemission values from three groups, mostly of simple oxides on GaN. A change of insulator within one group's values was 0.63 eV off, against 1.03 eV for predicting no change, but among the metal oxides alone it was hardly better than predicting no change. Barriers for electrons failed the same check (1.6 eV off, no better than no change), and oxynitrides, the interface's own dipole and the other properties are unchecked.", "properties": {"barrier for holes": {"bar": "missed, with an error in a change of 0.63 eV, where 0.5 was allowed and predicting no change gives 1.03", "least_change_taken_as_resolved": "0.65 eV"}}, "failed": {"barrier for electrons": "an error in a change of 1.63 eV, against a bar of 0.50 and 1.60 for predicting no change"}}, "known_limit": "Against 12 measured cases on GaN and SiC, ten of this method's conduction edges were within about 0.8 eV, as often high as low. MgO's was about 3 eV too low, and that of an oxide of Al and Ti 1.5 eV too high. So a change in the barrier for electrons between insulators was no better than predicting none.", "caveats": ["By our own rule, a cell is partly crystallised if its cations' strongest Bragg peak is over half a perfect crystal's. Glassy ones have 0.15 to 0.4 of it, and some lie between.", "The hybrid's gaps of these glasses can miss those of real films by about 2 eV either way. Silica's is 9.9 eV against a measured 8.9 (Afanas'ev and Stesmans, 2000), and MgO's barriers on GaN are 2.3 eV for holes and 0.1 for electrons, against a measured 1.2 and 2.8 (Supardan and colleagues, 2019)."], "percent_of_stacks_with_a_gap": 50.0, "channel_gap_ev": 3.137, "values": {"electron_barrier_ev": null, "hole_barrier_ev": null, "insulator_gap_ev": 5.014, "density_g_cm3": 4.337, "optical_permittivity": 3.084}, "standard_errors_of_sampling": {"electron_barrier_ev": null, "hole_barrier_ev": null, "insulator_gap_ev": 0.067, "density_g_cm3": 0.054, "optical_permittivity": 0.018}, "tests_of_the_structures": {"stacks": {"calculated": 10, "passed": 10}, "cells_of_the_glass": {"calculated": 6, "passed": 6}}, "definitions": "The barrier for holes is the channel's valence edge less the insulator's, and that for electrons is the insulator's conduction edge less the channel's. By our own rule, the glass's valence edge passes over one filled level for every 20 anions, which in oxides usually puts it 0.2 to 0.7 eV under the highest, and with nitrogen can put it further. Its conduction edge passes over up to as many empty levels that are spread over fewer than ten atoms.", "notes_on_the_results": {"why_null": "Values of electron_barrier_ev and hole_barrier_ev that aren't known to be sound are left out."}, "run_times": ["r²SCAN and HSE06 on the channel's crystal in our DFT code (8 atoms): 8 s on 16 vCPUs (Intel Xeon).", "melt and quench of the insulator on the channel with PET-MAD, 10 runs (279 atoms): 861 to 2,237 s each on 16 vCPUs (AMD EPYC, Intel Xeon).", "r²SCAN relaxation of the stack in our DFT code, 10 runs (375 atoms): 296 to 822 s each on 16 vCPUs (AMD EPYC, Intel Xeon).", "melt, quench and vibrations of the glass with PET-MAD, on its energy's gradient, 6 runs (99 atoms): 2,099 to 3,152 s each on 4 vCPUs (AMD EPYC, Intel Xeon).", "r²SCAN relaxation of the glass in our DFT code, 6 runs (99 atoms): 117 to 801 s each on 16 vCPUs (AMD EPYC, Intel Xeon).", "levels of the glass in our DFT code, once with HSE06 and twice with dielectric-dependent PBE0, 6 runs (99 atoms): 247 to 426 s each on 16 vCPUs (AMD EPYC, Intel Xeon)."]}